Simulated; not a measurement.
{"formula": "CrOF3", "space_group": "P4_1", "property": "electronic permittivity and Born charges", "method": {"name": "HSE06 perturbation theory, with the ions held, on the structure from r²SCAN+U (U = 1 eV on Cr), in its magnetic order", "program": "dft", "known_error": "In our tests of HSE06 on 15 magnetic insulators, beside four in which it gave no value or didn't finish, the electronic permittivity was typically 6% from the measured one, and no crystal's mean error was much over 10%, except in two compounds of Eu, whose values were 20 and 51% too high."}, "notes": ["The indices and the reflectance, at normal incidence, hold well below the gap and above the vibrations, and the polarisability is by Clausius and Mossotti's relation. A single permittivity is a mean over directions, and the single index and the reflectance follow from the mean electronic permittivity. The principal indices are listed lowest first, and the birefringence is their spread.", "Tensors have x along a and y in the plane of a and b, and a Born tensor is that of the atom at its site's listed position, with a row for each direction of the field. An element's sites are numbered in the structure's order.", "The structure's stability wasn't tested in HSE06.", "The remaining notes are on the crystal's structure and ground state.", "In our tests on five chlorides and bromides, the gap in r²SCAN with a U was up to 1.5 eV too narrow. We have tested no fluoride, whose gap may be several eV too narrow.", "r²SCAN+U can choose the wrong magnetic order, or give one to a crystal that really has none."], "structure": {"cell": {"a": 5.152, "c": 8.871}, "sites": [["Cr", "4a", 0.0713, 0.3883, 0], ["O", "4a", 0.1827, 0.5792, 0.4143], ["F", "4a", 0.0651, 0.8183, 0.6621], ["F", "4a", 0.0771, 0.6489, 0.1241], ["F", "4a", 0.2944, 0.5554, 0.8768]], "relaxed_in": "r²SCAN+U (U = 1 eV on Cr)", "starting_structure": "a calculated one from the Materials Project"}, "values": {"electronic_permittivity": 2.81, "refractive_index": 1.67, "principal_refractive_indices": [1.668, 1.668, 1.689], "birefringence": 0.021, "reflectance_below_the_gap": 0.064, "electronic_polarisability_Å3_per_formula_unit": 5.28, "electronic_permittivity_tensor": [[2.78, 0, 0], [0, 2.78, 0], [0, 0, 2.85]], "born_charges_e": [{"site": "Cr", "mean": 3.68, "tensor": [[3.33, 0.32, -0.7], [0.14, 3.82, -0.12], [-0.33, 0.53, 3.89]]}, {"site": "O", "mean": -0.36, "tensor": [[-0.58, -0.03, 0.2], [0, -0.18, -0.03], [0.23, 0.03, -0.32]]}, {"site": "F1", "mean": -1.21, "tensor": [[-1.41, -0.61, -0.82], [-0.62, -0.91, -0.68], [-0.9, -0.58, -1.31]]}, {"site": "F2", "mean": -0.94, "tensor": [[-0.42, -0.09, 0.01], [0, -1.22, -0.62], [-0.02, -0.75, -1.16]]}, {"site": "F3", "mean": -1.18, "tensor": [[-1.09, -0.58, 0.67], [-0.51, -1.34, 0.64], [0.51, 0.66, -1.1]]}]}, "ground_state": {"method": "r²SCAN+U", "program": "dft", "energy_above_hull_meV_per_atom": 165, "magnetic_order": "ferromagnetic"}, "run_times": {"this_property": ["HSE06 single point (20 atoms, 16 k-points, spin-polarised): 2.7 min on 16 vCPUs (AMD EPYC).", "HSE06 DFPT permittivity and Born charges with their ground state (20 atoms, 16 k-points, spin-polarised): 14 min on 16 vCPUs (AMD EPYC).", "Together these used 4.4 vCPU-hours."]}}